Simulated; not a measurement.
{"formula": "Sc5Co2Ir", "space_group": "I4/mcm", "property": "altermagnetism and spin splitting", "method": {"name": "r²SCAN", "program": "dft", "known_error": "Its classing of a given order agreed with a second analysis for all 137 antiferromagnets in our tests, so it is as sure as the calculated order and structure."}, "notes": ["The values leave out spin–orbit coupling.", "The remaining notes are on the crystal's structure and ground state.", "r²SCAN puts the magnetic metals Cr, Fe and Co too low in energy beside many of their compounds, so one that has been made can seem unstable, most of all where that element is among its competing phases.", "r²SCAN can give a metal moments that are too large, or that the real one lacks, and can choose the wrong order."], "structure": {"cell": {"a": 6.577, "c": 13.615}, "sites": [["Sc", "4c", 0, 0, 0], ["Sc", "16l", 0.1785, 0.6785, 0.144], ["Co", "8h", 0.3846, 0.8846, 0], ["Ir", "4a", 0, 0, 0.25]], "relaxed_in": "r²SCAN", "starting_structure": "a calculated one from the Alexandria database"}, "values": {"is_altermagnet": false, "largest_spin_moment_within_a_sphere_μB": 0.81}, "ground_state": {"method": "r²SCAN", "program": "dft", "energy_above_hull_meV_per_atom": 66, "magnetic_order": "antiferromagnetic"}, "notes_on_the_results": {"notes": ["In the calculated order, spins are parallel out to 6.58 Å, and opposed in all of the Co–Co pairs at 6.97 Å and in none at 7.15 Å. The real crystal's pattern can be another.", "It isn't an altermagnet, since a translation takes one spin's atoms to the other's, which makes the two spins' bands the same at every k-point. None of the orders that were searched is one."]}}